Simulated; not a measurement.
{"formula": "SrS", "space_group": "Fm-3m", "property": "point defect", "of": {"defect": "Cr on Sr's site"}, "method": {"name": "HSE06 supercell at one k-point, with the atoms held where r²SCAN+rVV10 left them after a search in PBEsol, and corrected for its size", "program": "VASP 6.6.1, with our DFT code for the band gap and the permittivities, and pydefect 0.10.1 for the correction", "known_error": "Twelve levels of V to Ni in five semiconductors, none an oxide or halide, lay 0.2 eV too near the valence band on average and up to 0.75."}, "notes": ["Charges from +4 to −2 were calculated, in a supercell of 54 atoms whose images lie 12.8 Å apart. There, at one mean-value k-point, away from Γ, VASP relaxed 42 defect structures with PBEsol, and then, with r²SCAN+rVV10, the best at each charge that the defect held. A relaxation stops, often at its first step in the second functional, once it is predicted to gain under 4 meV more in the first or 8 meV in the second, and that gain is counted. One that runs out of steps may have up to 50 meV left. The size correction (after Kumagai and Oba) uses a static permittivity of 10.2.", "VASP then ran HSE06 on four of the defect's structures and on the perfect cell, with the atoms held. Those are the states that were stable in r²SCAN or might become so, with any other spin that lay lowest in PBEsol but that neither of the two could hold, and the hybrid hasn't tested any other charge. The valence-band top is the perfect cell's highest level, moved by r²SCAN's step from its k-point to the true top, and the gap of 3.4 eV is HSE06's by our DFT code.", "Where Cr has a partly filled d or f shell, its levels are less sure, since its structures and spins come from semilocal functionals, and a hybrid too can misplace such a shell.", "Only the nearest neighbours are listed, so longer bonds may be left out.", "The remaining notes are on the crystal's structure and ground state.", "The gap in r²SCAN+rVV10 is typically 20 to 30% too narrow, by our tests."], "caution": "Some of these results are doubtful; see the notes after them.", "structure": {"cell": {"a": 6.016}, "sites": [["Sr", "4a", 0, 0, 0], ["S", "4b", 0.5, 0.5, 0.5]], "relaxed_in": "r²SCAN+rVV10", "starting_structure": "a measured one from the Crystallography Open Database"}, "values": {"host_band_gap_eV": 3.45, "stable_charges": [1, 0, -1], "transition_levels": [{"charges": "+1/0", "above_valence_band_eV": 1.33, "below_conduction_band_eV": 2.12}, {"charges": "0/-1", "above_valence_band_eV": 2.85, "below_conduction_band_eV": 0.6}]}, "ground_state": {"method": "r²SCAN+rVV10", "program": "our DFT code", "energy_above_hull_meV_per_atom": 0, "magnetic_order": "none"}, "notes_on_the_results": {"notes": ["As the Fermi level rises through the gap, the defect's charge goes from +1 to 0, then −1. (+1/0) lies 1.33 eV above the valence-band top and 2.12 eV below the conduction-band bottom. (0/−1) lies 2.85 eV above the valence-band top and 0.60 eV below the conduction-band bottom.", "Counting from the valence-band top, the study from r²SCAN+rVV10's energies, in the same gap, has (+1/0) at 1.67 eV; (0/−1) at 2.77 eV.", "At a charge of +1, with three unpaired electrons and 92% of the atoms' spin on one Cr, it has 6 S at 2.61 to 2.65 Å, where Sr had 6 S at 3.01 Å. At a charge of 0, with four unpaired electrons and 97% of the atoms' spin on one Cr, it has 6 S at 2.62 to 3.08 Å, where Sr had 6 S at 3.01 Å. At a charge of −1, with five unpaired electrons and 97% of the atoms' spin on one Cr, it has 3 S at 2.53 Å, where Sr had 6 S at 3.01 Å (of which 3 S are now 3.71 Å away), and lies 0.9 Å off the site.", "In HSE06 some of the charge is in a band at a charge of −2, so that state is left out.", "HSE06 often makes so wide a gap too narrow, by a few tenths of an eV or, in the widest, by over 2 eV, so levels may lie further from one edge or both than is given, and one just inside the true gap may be missed."]}, "run_times": {"this_property": ["Our DFT code, r²SCAN single point, 2 runs (2 atoms): 4 s (9×9×9 k-mesh) and 6 s (6×6×6 k-mesh) on 4 vCPUs (AMD EPYC).", "Our DFT code, r²SCAN single point with band energies, 3 runs (2 atoms): from 4 s (6×6×6 k-mesh, bands at 46 k-points) to 4 s (7×7×7 k-mesh, bands at 4 k-points) on 4 vCPUs (AMD EPYC), summing to 12 s.", "Our DFT code, HSE06 single point (2 atoms, 6×6×6 k-mesh): 4 s on 16 vCPUs (AMD EPYC).", "Our DFT code, r²SCAN DFPT Γ-point phonons, permittivity and Born charges with their ground state (2 atoms, 6×6×6 k-mesh, further k-points of its own for the field's response): 7 s on 4 vCPUs (AMD EPYC).", "pydefect, finite-size charge corrections, 45 runs: 2 to 3 s each on 4 vCPUs, summing to 1.8 min.", "Its runs, timed or not, include those on the perfect crystal, and the semilocal search for the defect's structures."]}}